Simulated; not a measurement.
{"title": "The residual resistivity of Ti5Si3 (Mn5Si3 type) with Si on sites of Ti, 6.2 for each 100 of all its sites, which is 10% of its Ti sites", "composition, at.%": {"Ti": 56.2, "Si": 43.8}, "the perfect crystal": "Ti5Si3 (Mn5Si3 type), P6_3/mcm (193)", "series": ["The residual resistivity of Ti5Si3 (Mn5Si3 type) with Si on sites of Ti", "The residual resistivity of Ti5Si3 (Mn5Si3 type) with defects, about 6 for each 100 of all the crystal's sites", "The residual resistivity of silicides with Si on sites of the other element, about 6 for each 100 of all the crystal's sites"], "method": "The Kubo–Greenwood formula, summed by our own script on the levels and velocities of plane-wave PAW DFT in VASP 6.6.1, in r²SCAN, PBEsol and LDA, all on structures that PBEsol relaxed at 400 eV on 2×2×2 k-points. Each method has one self-consistent run on each cell, on 8 other inequivalent k-points, at 400 eV, with a Gaussian smearing of 0.1 eV and the PBE PAW datasets Si and Ti_pv. The runs have no spin, and no moments were tried. A periodic cell conducts perfectly by itself, so each one's conductivity, as a mean over directions, was summed with an added scattering rate η of 0.1 to 0.5 eV (a Lorentzian's half width), and fitted to 1/(ρ + aη) + cη. The result is the cells' mean ρ, and the extrapolation is our own. The atoms are at rest, so it leaves out phonons, as well as grain boundaries, surfaces, spin–orbit coupling and localisation beyond the cell.", "structures found by": "Three supercells of different shapes each had 120 Ti and 72 Si sites. In each, 12 random Ti atoms were replaced by Si. Each cell was shaken and relaxed on the learned potential PET-MAD, and PBEsol then relaxed its atoms and its cell. The disorder is frozen in, and wasn't annealed. We didn't calculate whether the crystal would hold so much, or would hold it in this form, so a real film may instead have other defects, clusters or a second phase.", "our tests": "We compared about 680 of our results with about 3 defects for each 100 sites, in PBEsol, with the dilute limit by another method and program, which they needn't match exactly. In hosts with ample carriers, about 530 defects with no spin gave a median of 0.99 times that limit, with four fifths between 0.78 and 1.22 times, and all between 0.3 and 2.5. Another 70 weak scatterers, whose limit is under 5 µΩ·cm, gave 0.8 to 2.3 times, and 34 that were run with spin 0.2 to 1.9. In semimetals and other hosts with few carriers, 46 gave 0.1 to 3.3 times. That leaves out the cases that we call unresolved and ten whose guests lay in another place, and no larger amount was compared. The functionals share these errors, so their spread is no bound on them.", "lab check": "This method narrowly passed its lab check on crystals. r²SCAN (or PBEsol, for three with moments) was off by a factor of 1.32 on average, where our limit for passing is 1.35, against the measured residual resistivities of 21 crystals with 2 to 26% of vacancies or solutes. It gave 0.6 to 1.3 times the measured value, but 3.5 times for one nitride whose perfect crystal is unstable. It put in the right order all ten pairs that differ only in amount, and whose measured values differ by over 20%. None had interstitials or exchanged atoms, and none was of NiAl, TiN, Ru, Mo, Rh or Ir.", "doubts": ["The perfect crystal should give zero, but gives 25 µΩ·cm in r²SCAN, 30 µΩ·cm in PBEsol and 31 µΩ·cm in LDA, as the fit can take low transitions between a crystal's own bands for scattering. This value may be too high by about as much.", "Some of these results are doubtful; see the notes after them."], "results": {"r²SCAN": {"the residual resistivity, in µΩ·cm": 183, "the same from each cell alone, µΩ·cm": [176, 184, 189], "the same from η of 0.2 to 0.6 eV, µΩ·cm": 187, "the same for the perfect crystal, which should give zero, µΩ·cm": 25.5, "states at the Fermi level, per eV and atom": 0.62, "the perfect crystal's states there": 0.51}, "PBEsol": {"the residual resistivity, in µΩ·cm": 178, "the same from each cell alone, µΩ·cm": [173, 179, 182], "the same from η of 0.2 to 0.6 eV, µΩ·cm": 183, "the same for the perfect crystal, which should give zero, µΩ·cm": 29.8, "states at the Fermi level, per eV and atom": 0.69, "the perfect crystal's states there": 0.56}, "LDA": {"the residual resistivity, in µΩ·cm": 178, "the same from each cell alone, µΩ·cm": [173, 179, 182], "the same from η of 0.2 to 0.6 eV, µΩ·cm": 183, "the same for the perfect crystal, which should give zero, µΩ·cm": 30.9, "states at the Fermi level, per eV and atom": 0.7, "the perfect crystal's states there": 0.57}}, "the methods' range, as % of their mean": 3, "the resistivity over the number of defects for each 100 of all the sites, µΩ·cm": {"r²SCAN": 29, "PBEsol": 28, "LDA": 28}, "the relaxed cells, in PBEsol": {"density, g/cm³": 4.38, "the perfect crystal's density, g/cm³": 4.46, "swelling over the perfect crystal with as many sites, % by volume (unsure by 0.5 points or more)": -1.3, "the largest principal strain of any cell against the perfect crystal, at equal volumes, % (unsure by up to 2 points)": 0.9, "rms move of the atoms from their sites, Å": 0.13, "shortest and typical distance from an atom of the first element to the nearest of the second, Å": {"Si–Si": [2.37, 2.65], "Si–Ti": [2.42, 2.53], "Ti–Ti": [2.49, 3.0]}}, "the first cell": {"vectors, Å": [[11.089, -6.376, -0.005], [7.378, 12.726, -0.055], [-0.033, -0.046, 15.132]], "atoms, Å": [["Si", 4.49, -0.02, 3.77], ["Si", 13.32, -2.49, 1.3], ["Si", 9.67, -3.87, 1.17], ["Si", 8.86, -2.49, 3.86], ["Si", 12.54, -3.85, 3.76], ["Si", 2.92, -0.01, 1.27], ["Si", 4.5, -0.02, 8.85], ["Si", 2.25, 3.88, 6.37], ["Si", 9.6, -3.87, 6.31], ["Si", 8.86, -2.59, 8.72], ["Si", 12.54, -3.84, 8.81], ["Si", 2.91, -0.01, 6.27], ["Si", 8.3, -1.41, 11.42], ["Si", 4.47, -0.03, 13.86], ["Si", 13.19, -2.6, 11.37], ["Si", 9.63, -3.97, 11.28], ["Si", 8.81, -2.61, 14.04], ["Si", 12.51, -3.91, 13.8], ["Si", 2.92, -0.03, 11.32], ["Si", 11.85, 0.0, 3.82], ["Si", 9.61, 3.85, 1.34], ["Si", 5.91, 2.54, 1.22], ["Si", 5.19, 3.87, 3.81], ["Si", 8.82, 2.55, 3.54], ["Si", 10.25, 0.0, 1.22], ["Si", 7.33, 4.3, 7.54], ["Si", 8.14, 1.29, 6.12], ["Si", 11.82, 0.02, 8.93], ["Si", 9.68, 3.87, 6.4], ["Si", 5.91, 2.49, 6.3], ["Si", 5.13, 3.82, 8.79], ["Si", 8.87, 2.51, 8.81], ["Si", 10.28, 0.02, 6.31], ["Si", 11.06, 2.23, 10.1], ["Si", 4.39, 4.74, 11.43], ["Si", 11.81, -0.03, 13.86], ["Si", 9.54, 3.85, 11.36], ["Si", 5.95, 2.46, 11.28], ["Si", 5.11, 3.81, 14.02], ["Si", 8.8, 2.46, 13.78], ["Si", 10.31, -0.02, 11.27], ["Si", 14.83, 4.12, -0.04], ["Si", 5.39, 6.46, 3.75], ["Si", 8.19, 6.32, 3.86], ["Si", 5.94, 10.19, 1.28], ["Si", 13.28, 2.5, 1.25], ["Si", 12.56, 3.74, 3.82], ["Si", 16.22, 2.57, 3.64], ["Si", 6.6, 6.37, 0.97], ["Si", 14.05, 1.43, 8.62], ["Si", 8.14, 6.35, 8.79], ["Si", 5.92, 10.19, 6.28], ["Si", 13.26, 2.5, 6.08], ["Si", 12.52, 3.88, 8.83], ["Si", 5.17, 8.83, 8.83], ["Si", 6.6, 6.35, 6.21], ["Si", 7.55, 8.54, 10.02], ["Si", 8.12, 6.33, 13.9], ["Si", 16.94, 3.73, 11.33], ["Si", 13.28, 2.51, 11.48], ["Si", 12.46, 3.8, 13.82], ["Si", 5.14, 8.77, 13.72], ["Si", 6.5, 6.28, 11.14], ["Si", 7.48, -4.15, 2.5], ["Si", 12.7, 6.2, 3.95], ["Si", 15.6, 6.34, 3.7], ["Si", 5.91, -2.51, 1.17], ["Si", 9.6, 8.84, 1.22], ["Si", 8.84, 10.17, 3.68], ["Si", 12.53, 8.78, 3.69], ["Si", 14.02, 6.34, 1.12], ["Si", 15.55, 6.24, 8.72], ["Si", 5.95, -2.57, 6.31], ["Si", 9.6, 8.83, 6.26], ["Si", 8.88, 10.23, 8.71], ["Si", 12.49, 8.83, 8.71], ["Si", 14.02, 6.32, 6.4], ["Si", 14.69, 8.31, 10.01], ["Si", 15.51, 6.34, 13.8], ["Si", 5.94, -2.56, 11.34], ["Si", 9.67, 8.84, 11.33], ["Si", 8.8, 10.16, 13.74], ["Si", 12.53, 8.81, 13.82], ["Si", 13.98, 6.26, 11.34], ["Ti", 11.04, -2.13, 2.52], ["Ti", 3.65, 2.13, 0.0], ["Ti", 3.71, 2.14, 2.53], ["Ti", 11.13, -2.11, -0.02], ["Ti", 1.84, -0.01, 3.77], ["Ti", 0.93, 1.57, 1.26], ["Ti", 8.29, -1.62, 1.32], ["Ti", 10.19, -4.78, 3.76], ["Ti", 2.81, 4.84, 3.83], ["Ti", 5.58, 0.01, 1.26], ["Ti", 11.08, -2.08, 7.56], ["Ti", 3.69, 2.14, 5.03], ["Ti", 3.72, 2.11, 7.56], ["Ti", 11.1, -2.12, 5.07], ["Ti", 1.84, 0.01, 8.8], ["Ti", 11.99, -4.79, 6.28], ["Ti", 8.28, -1.59, 6.3], ["Ti", 10.18, -4.84, 8.81], ["Ti", 13.9, -1.49, 8.92], ["Ti", 5.59, -0.04, 6.29], ["Ti", 10.96, -2.18, 12.61], ["Ti", 3.68, 2.14, 10.09], ["Ti", 3.71, 2.13, 12.6], ["Ti", 10.99, -2.15, 10.07], ["Ti", 1.81, -0.05, 13.84], ["Ti", 0.88, 1.48, 11.32], ["Ti", 10.14, -4.85, 13.8], ["Ti", 13.82, -1.6, 13.87], ["Ti", 5.61, -0.04, 11.34], ["Ti", 7.33, 4.36, 2.5], ["Ti", 11.06, 2.17, -0.03], ["Ti", 11.08, 2.1, 2.52], ["Ti", 7.4, 4.16, 15.09], ["Ti", 9.16, 0.02, 3.76], ["Ti", 8.27, 1.58, 1.16], ["Ti", 4.59, 4.86, 1.32], ["Ti", 6.48, 1.57, 3.79], ["Ti", 10.21, 4.78, 3.88], ["Ti", 12.88, 0.01, 1.23], ["Ti", 10.94, 2.14, 5.04], ["Ti", 11.12, 2.11, 7.66], ["Ti", 7.48, 4.12, 5.12], ["Ti", 9.06, -0.05, 8.78], ["Ti", 4.63, 4.77, 6.26], ["Ti", 6.48, 1.57, 8.79], ["Ti", 10.16, 4.8, 8.85], ["Ti", 12.91, 0.02, 6.42], ["Ti", 7.28, 4.23, 12.57], ["Ti", 11.01, 2.06, 12.52], ["Ti", 7.4, 4.2, 9.96], ["Ti", 9.14, -0.07, 13.81], ["Ti", 8.28, 1.51, 11.31], ["Ti", 6.42, 1.59, 13.83], ["Ti", 10.12, 4.76, 13.87], ["Ti", 12.96, -0.06, 11.42], ["Ti", 14.73, 4.3, 2.4], ["Ti", 7.32, 8.49, 15.05], ["Ti", 7.37, 8.34, 2.47], ["Ti", 15.67, 1.55, 1.18], ["Ti", 11.96, 4.85, 1.34], ["Ti", 13.9, 1.5, 3.67], ["Ti", 6.49, 11.17, 3.73], ["Ti", 9.19, 6.35, 1.26], ["Ti", 14.73, 4.11, 7.5], ["Ti", 7.35, 8.48, 5.0], ["Ti", 7.35, 8.44, 7.58], ["Ti", 14.8, 4.25, 5.0], ["Ti", 5.48, 6.3, 8.7], ["Ti", 15.65, 1.51, 6.18], ["Ti", 12.03, 4.78, 6.35], ["Ti", 6.47, 11.11, 8.79], ["Ti", 9.17, 6.34, 6.33], ["Ti", 14.75, 4.19, 12.67], ["Ti", 7.36, 8.35, 12.44], ["Ti", 14.74, 4.12, 10.07], ["Ti", 5.46, 6.29, 13.69], ["Ti", 15.52, 1.38, 11.23], ["Ti", 11.95, 4.76, 11.32], ["Ti", 13.8, 1.56, 13.9], ["Ti", 6.43, 11.09, 13.8], ["Ti", 9.19, 6.33, 11.33], ["Ti", 11.12, 10.54, 2.45], ["Ti", 14.76, 8.43, 0.0], ["Ti", 11.01, 10.55, 15.05], ["Ti", 11.95, 7.87, 1.14], ["Ti", 8.29, 11.14, 1.16], ["Ti", 10.18, 7.86, 3.72], ["Ti", 6.43, -1.67, 3.75], ["Ti", 16.63, 6.34, 1.22], ["Ti", 3.71, -2.13, 7.54], ["Ti", 14.75, 8.41, 4.92], ["Ti", 14.76, 8.44, 7.57], ["Ti", 11.08, 10.55, 4.97], ["Ti", 12.91, 6.34, 8.82], ["Ti", 11.99, 7.87, 6.22], ["Ti", 8.29, 11.13, 6.24], ["Ti", 10.16, 7.9, 8.77], ["Ti", 6.47, -1.63, 8.85], ["Ti", 16.61, 6.33, 6.21], ["Ti", 3.71, -2.15, 12.6], ["Ti", 7.41, -4.26, 12.53], ["Ti", 3.73, -2.18, 10.07], ["Ti", 12.87, 6.33, 13.76], ["Ti", 11.99, 7.88, 11.28], ["Ti", 8.28, 11.09, 11.27], ["Ti", 10.15, 7.88, 13.79], ["Ti", 6.47, -1.63, 13.84], ["Ti", 16.63, 6.24, 11.3]]}, "notes_on_the_results": {"doubts": ["The perfect crystal has few or slow carriers, which so few k-points sample poorly, so with few or weak defects the value may be off severalfold."]}, "run_times": ["relaxations with the learned potential PET-MAD, and not DFT, 4 runs (192 atoms): 32 to 58 s each on 4 vCPUs (AMD EPYC, Intel Xeon).", "PBEsol relaxation, in VASP, 4 runs (192 atoms): 1,477 to 3,920 s each on 32 vCPUs (AMD EPYC, Intel Xeon).", "r²SCAN single point with optical matrix elements, in VASP, 6 runs (192 atoms): 2,110 to 4,275 s each on 32 vCPUs (AMD EPYC, Intel Xeon).", "PBEsol single point with optical matrix elements, in VASP, 6 runs (192 atoms): 1,418 to 3,294 s each on 32 vCPUs (AMD EPYC).", "LDA single point with optical matrix elements, in VASP, 6 runs (192 atoms): 1,904 to 3,221 s each on 32 vCPUs (AMD EPYC, Intel Xeon)."]}